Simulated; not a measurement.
{"formula": "Zn2Ga5Al4", "space_group": "P-1", "property": "electric field gradients and quadrupole couplings", "method": {"name": "r²SCAN", "program": "dft", "known_error": "In our tests on 74 crystals, 83 quadrupole couplings of various elements lay typically 10% from the measured ones, and within 25% four times in five, though small ones can be far off."}, "notes": ["The gradients are for atoms at rest. Vzz is the tensor's principal value of largest size. A coupling is the size of eQVzz/h, for the isotope's tabulated quadrupole moment Q (Stone, IAEA, INDC(NDS)-0833, 2021). A site's number counts its element's sites in the structure's order.", "The remaining notes are on the crystal's structure and ground state.", "The crystal's structure is within 0.1 Å of space group C2/m."], "caution": "Some of these results are doubtful; see the notes after them.", "structure": {"cell": {"a": 2.83, "b": 7.086, "c": 9.413, "alpha": 74.12, "beta": 81.81, "gamma": 89.56}, "sites": [["Zn", "2i", 0.1869, 0.4617, 0.6284], ["Ga", "1a", 0, 0, 0], ["Ga", "2i", 0.0883, 0.7187, 0.8232], ["Ga", "2i", 0.3567, 0.8968, 0.283], ["Al", "2i", 0.2761, 0.183, 0.4477], ["Al", "2i", 0.4493, 0.6381, 0.0987]], "relaxed_in": "r²SCAN", "starting_structure": "a calculated one from the Alexandria database"}, "values": {"sites": {"Zn": {"Vzz_1e21_V_per_m2": -0.82, "asymmetry": 0.57, "isotope": "67Zn", "quadrupole_coupling_size_MHz": 2.43, "highest_NQR_line_MHz": 0.69}, "Ga1": {"Vzz_1e21_V_per_m2": -2.88, "asymmetry": 0.73, "isotope": "69Ga", "quadrupole_coupling_size_MHz": 11.9, "highest_NQR_line_MHz": 6.47}, "Ga2": {"Vzz_1e21_V_per_m2": -2.13, "asymmetry": 0.8, "isotope": "69Ga", "quadrupole_coupling_size_MHz": 8.82, "highest_NQR_line_MHz": 4.86}, "Ga3": {"Vzz_1e21_V_per_m2": -2.03, "asymmetry": 0.56, "isotope": "69Ga", "quadrupole_coupling_size_MHz": 8.38, "highest_NQR_line_MHz": 4.4}, "Al1": {"Vzz_1e21_V_per_m2": 0.58, "asymmetry": 0.97, "isotope": "27Al", "quadrupole_coupling_size_MHz": 2.05, "highest_NQR_line_MHz": 0.544}, "Al2": {"Vzz_1e21_V_per_m2": -0.65, "asymmetry": 0.1, "Vzz_axis": "towards a neighbouring Al", "isotope": "27Al", "quadrupole_coupling_size_MHz": 2.31, "highest_NQR_line_MHz": 0.69}}}, "ground_state": {"method": "r²SCAN", "program": "dft", "energy_above_hull_meV_per_atom": 95, "magnetic_order": "none"}, "notes_on_the_results": {"notes": ["At Al1, a coarser mesh of k-points changes the gradient by 7%.", "By Löwdin's projections, Al1's p orbital along the axis of Vzz holds 0.69 electrons, and the two across it 0.75 each on average; Al2's p orbital along the axis of Vzz holds 0.69 electrons, and the two across it 0.68 each on average. These counts move charge from anions to cations, so they compare only between sites with like neighbours, and to about 0.03 electron. In our tests an imbalance of under 0.2 electron followed the gradient poorly.", "At Zn, Ga1, Ga2 and Ga3, a coarser mesh of k-points may change the gradient by up to a quarter, or by 0.04 × 10²¹ V/m² where it is small.", "Where the asymmetry is near 1, Vzz's sign and axis say little."]}, "run_times": {"this_property": ["r²SCAN single point with electric field gradients, 2 runs (11 atoms): 21 s (540 k-points) and 35 s (1,176 k-points) on 16 vCPUs (AMD EPYC).", "r²SCAN single point (11 atoms, 540 k-points): 24 s on 16 vCPUs (AMD EPYC).", "Together these used 21 vCPU-minutes."]}}